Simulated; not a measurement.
{"formula": "ZrIrPtZn", "space_group": "I-4m2", "property": "Mössbauer parameters", "of": {"nucleus": "193Ir"}, "method": {"name": "r²SCAN", "program": "dft", "known_error": "These runs use's own PAW data, which differ from the ground state's."}, "notes": ["Spin–orbit coupling is left out, which can move the gradients at and beside Ir and Pt. In our tests it moved some heavy elements' by next to nothing, and Bi's in Bi₂Se₃ by over half."], "structure": {"cell": {"a": 4.143, "c": 7.408}, "sites": [["Zr", "2a", 0, 0, 0], ["Ir", "2c", 0, 0.5, 0.25], ["Pt", "2d", 0, 0.5, 0.75], ["Zn", "2b", 0, 0, 0.5]], "relaxed_in": "r²SCAN", "starting_structure": "a calculated one from the Alexandria database"}, "values": {"sites": {"Ir": {"isomer_shift_mm_per_s": 0.21, "quadrupole_splitting_mm_per_s": 1.15, "Vzz_1e21_V_per_m2": 7.49, "asymmetry": 0, "Vzz_axis": "along c"}}}, "ground_state": {"method": "r²SCAN", "program": "dft", "energy_above_hull_meV_per_atom": 0, "magnetic_order": "none"}, "notes_on_the_results": {"notes": ["The parameters are for atoms at rest. Velocities are for the γ ray of 73 keV. The splitting has the sign of eQVzz, for the ground level's tabulated quadrupole moment Q of +751 mb (Stone, IAEA, INDC(NDS)-0833, 2021).", "By Löwdin's projections in the DFT code, Ir's d orbitals hold 8.19 electrons, and dxy + dx²−y² − (dxz + dyz)/2 − dz² is −0.06, with z along the axis of Vzz. These counts move charge from anions to cations, so they compare only between sites with like neighbours, and to about 0.03 electron. A positive imbalance makes Vzz more positive, but uneven p orbitals, which aren't counted, often outweigh it.", "The isomer shift is against Ir metal, from the density at the nucleus by a straight line that is fitted to the measured shifts of 7 sites. So few sites make the known error itself unsure, and five of them are complex ions, which we calculated in salts of our own choice."]}, "run_times": {"this_property": ["r²SCAN single point with electric field gradients (4 atoms, 16,000 k-points): 2.8 min on 4 vCPUs (Intel Xeon).", "r²SCAN single point with electric field gradients on a coarser k-mesh as a check (4 atoms, 6,400 k-points): 33 s on 4 vCPUs (AMD EPYC).", "r²SCAN single point (4 atoms, 3,456 k-points): 34 s on 4 vCPUs (AMD EPYC).", "Together these used 16 vCPU-minutes."]}}